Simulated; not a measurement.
{"formula": "KY(BH4)4", "space_group": "Cmcm", "property": "relaxed structure and formation energy", "method": {"name": "r²SCAN", "program": "dft", "known_error": "On compounds other than oxides and halides in our tests, it missed measured formation enthalpies by 0.06 eV per atom and volumes by 1.6% on average. Its competing phases and elements may have used any of our builds. Put on one zero, their energies agreed within 0.13 meV per atom in nine of ten, but about one magnetic run in fifty ended in another state."}, "notes": ["The hull is built from a list of measured and predicted phases of these elements, in the same method. Most of those were relaxed by a learned potential and then loosely by DFT, which in a few left the potential's cell as it was.", "In our tests the cohesive energies of 22 transition metals missed by 0.4 eV per atom on average, and a compound carries its elements' errors in proportion.", "The formation energy leaves out zero-point energy, which matters with so much hydrogen.", "A label such as B1 counts that element's sites, in the structure's order.", "The formation energy is relative to bcc K, hcp Y (ferromagnetic in r²SCAN, unlike the real metal; the moments lower that metal by about 40 meV per Y atom), α-rhombohedral B and H₂ molecules.", "Our list of phases has no other structure of this formula, so none was compared.", "The gap in r²SCAN is typically 20 to 30% too narrow, by our tests."], "caution": "Some of these results are doubtful; see the notes after them.", "values": {"formation_energy_eV_per_atom": -0.361, "energy_above_hull_meV_per_atom": 6, "cohesive_energy_eV_per_atom": 3.41, "band_gap_eV": 6.52, "gap_is_direct": true, "least_direct_gap_eV": 6.52, "density_g_per_cm3": 1.24, "volume_Å3_per_atom": 11.45, "magnetic_order": "none", "dimensions_of_bonding": 3, "is_polar": false, "nearest_neighbours_Å": {"B–H": 1.2, "Y–H": 2.29, "K–H": 2.66}, "neighbours": {"K": "10 H (2 at 2.66, 4 at 2.75 and 4 at 3.20 Å)", "Y": "12 H at 2.29 to 2.35 Å [distorted YH₁₂ cuboctahedron]", "B1 and B2": "4 H at 1.20 to 1.24 Å", "H1": "1 B at 1.20 Å and 1 K at 2.66 Å", "H2, H4 and H5": "1 B at 1.23 to 1.24 Å and 1 Y at 2.29 to 2.35 Å", "H3": "1 B at 1.20 Å and 2 K at 2.75 Å", "H6": "1 B at 1.23 Å, 1 Y at 2.34 Å and 1 K at 3.20 Å"}, "shortest_distances_of_other_pairs_Å": {"Y–B": 2.46, "K–B": 3.22}, "lowest_mixture_of_other_formulas": [{"formula": "Y(BH4)3", "space_group": "Fm-3c", "share_of_atoms": 0.727, "formation_energy_eV_per_atom": -0.335, "structure_is_by_analogy": true}, {"formula": "KBH4", "space_group": "P4_2/nmc", "share_of_atoms": 0.273, "formation_energy_eV_per_atom": -0.455, "structure_is_from": "the Materials Project"}], "energy_above_that_mixture_meV_per_atom": 6}, "structure": {"cell": {"a": 8.332, "b": 12.536, "c": 9.647}, "sites": [["K", "4a", 0, 0, 0], ["Y", "4c", 0, 0.3638, 0.25], ["B", "8f", 0, 0.2552, 0.0373], ["B", "8g", 0.2403, 0.4817, 0.25], ["H", "8f", 0, 0.2055, 0.5686], ["H", "8f", 0, 0.3516, 0.013], ["H", "8g", 0.1456, 0.04, 0.25], ["H", "8g", 0.2206, 0.8868, 0.25], ["H", "16h", 0.1192, 0.2367, 0.11], ["H", "16h", 0.1561, 0.4971, 0.1473]], "relaxed_in": "r²SCAN", "before_relaxation": {"source": "a calculated one from the Materials Project", "space_group": "Cmcm", "cell": {"a": 8.841, "b": 13.13, "c": 9.878}, "sites": [["K", "4a", 0, 0, 0], ["Y", "4c", 0, 0.3639, 0.25], ["B", "8f", 0, 0.2581, 0.044], ["B", "8g", 0.2284, 0.4744, 0.25], ["H", "8f", 0, 0.2047, 0.5551], ["H", "8f", 0, 0.3496, 0.0134], ["H", "8g", 0.1645, 0.032, 0.25], ["H", "8g", 0.2341, 0.8835, 0.25], ["H", "16h", 0.1132, 0.2435, 0.116], ["H", "16h", 0.1484, 0.489, 0.149]]}}, "notes_on_the_results": {"notes": ["DFT reaches this structure both by itself and after a learned potential has taken the relaxation's first steps. Its relaxation looked for no distortion of lower symmetry, except any that an order of spins or orbitals brings. A separate calculation of its harmonic phonons, in the same method, gave an imaginary mode. That may mean that the crystal would distort at 0 K. These values are for the structure as given.", "Through its 12 H, Y shares faces with 4 B. Through its 4 H, each B shares a face with 1 Y. That count leaves out K.", "The relaxed crystal is itself among the listed phases, one from the Materials Project, and the Materials Project or the COD lists a sample in its space group.", "No moments survive from a start with parallel spins.", "The band gap is direct, at the zone-boundary point k = (0, 1, 0). Here k is in the reciprocal axes of the conventional cell."]}, "run_times": {"relaxation_and_ground_state": ["The learned potential PET-MAD, first guess at the structure, which DFT may not use (44 atoms): 18 s on 4 vCPUs (AMD EPYC).", "r²SCAN single point, 3 runs (44 atoms): from 8 s (3×3×3 k-mesh, spin-polarised) to 10 s (96 k-points) on 16 vCPUs (AMD EPYC), summing to 26 s.", "r²SCAN relaxation, 2 runs (44 atoms, 7 steps): 10 s (3×3×3 k-mesh) and 10 s (16 k-points) on 16 vCPUs (AMD EPYC).", "r²SCAN single point with band energies, 2 runs (44 atoms, 3×3×3 k-mesh): 6 s (bands at 5 k-points) and 11 s (bands at 32 k-points) on 16 vCPUs (AMD EPYC).", "Together these used 18 vCPU-minutes."]}}